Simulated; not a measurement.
{"formula": "Y2ZnO4", "space_group": "Fd-3m", "property": "spin–orbit splittings at the band edges", "method": {"name": "r²SCAN with spin–orbit coupling", "program": "dft", "known_error": "In our tests on 11 semiconductors with no atom heavier than tellurium, r²SCAN's split-off energies were typically 5% under the measured ones (in Carrier and Wei, arXiv:cond-mat/0403409), while its gaps are usually too narrow, and its spin splittings have had only one test against measurement (Sakano et al., arXiv:1205.3005)."}, "notes": ["The bands, and so the gap, were made self-consistent with spin–orbit coupling, with no atom moved.", "The crystal has an inversion, which with time reversal keeps every level twofold, so no band's spins are split.", "The remaining notes are on the crystal's structure and ground state.", "The gap in r²SCAN is typically 20 to 30% too narrow, by our tests."], "caution": "The crystal's structure or ground state is in some doubt; see the notes after the results.", "structure": {"origin_choice": 2, "cell": {"a": 9.265}, "sites": [["Y", "16c", 0, 0, 0], ["Zn", "8b", 0.375, 0.375, 0.375], ["O", "32e", 0.2448, 0.2448, 0.2448]], "relaxed_in": "r²SCAN", "starting_structure": "a calculated one from the Open Quantum Materials Database"}, "values": {"r²SCAN_gap_without_the_coupling_eV": 3.19, "r²SCAN_gap_with_the_coupling_eV": 3.18, "valence_top_at": "Γ", "conduction_bottom_at": "Γ", "valence_split_off_energy_eV": 0.033, "valence_spin_splitting_meV": 0, "valence_spin_splitting_coefficient_α_eV_Å": 0, "conduction_spin_splitting_meV": 0, "conduction_spin_splitting_coefficient_α_eV_Å": 0}, "ground_state": {"method": "r²SCAN", "program": "dft", "energy_above_hull_meV_per_atom": 196, "magnetic_order": "none"}, "notes_on_the_results": {"notes": ["Without the coupling, the valence edge at Γ is a threefold level. With it, the edge there is fourfold, counting spins, and a twofold level lies 33 meV lower, which is the split-off energy.", "Without the coupling, the conduction edge isn't a threefold level that lies clear of the other bands, so it gets no split-off energy.", "The remaining notes are on the crystal's structure and ground state.", "Another structure of this formula, one built by analogy with a form of Y₂HgO₄, in space group C2/m, lies 133 meV per atom below the crystal."]}, "run_times": {"this_property": ["r²SCAN+SOC single point with band energies (14 atoms, 4×4×4 k-mesh, with a search for the band edges over many further k-points): 6 s on 16 vCPUs (AMD EPYC)."]}}